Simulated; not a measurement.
{"material": "amorphous Zr₃₆Hf₃₃Si₃₁ oxide", "family": "amorphous high-κ oxides", "design": {"base": "Zr", "second": "Hf", "second_percent": 33, "third": "Si", "third_percent": 31, "fourth": null, "fourth_percent": 0, "nitrogen": 0}, "nominal_atomic_percent": {"Hf": 11.0, "O": 66.67, "Si": 10.33, "Zr": 12.0}, "method": "One cell of this glass, which learned potentials quenched from the melt and DFT then relaxed. One cell's values scatter about the glass's. Springs kept the hot anions from pairing. So fast a quench leaves more disorder than a real glass has, and the composition may really crystallise or unmix. VASP then calculated the cells in r²SCAN+rVV10 at one k-point, without spin. A cell counts as relaxed if no force is over 0.15 eV/Å. A learned potential proposes how the ions follow a strain or a field, and directions in which it slides are pinned. That can leave one cell's modulus a fifth too high. The moduli are Voigt's averages, an upper bound. Neighbours are counted within 1.32 times the cation's usual distance to its three nearest anions, and their means are over the cations. The mean bond length averages each kind of bond's median. The formation energy is from the elements' crystals and molecules, whose runs had their own cutoff and k-meshes, with no correction. The electrons' responses are plain r²SCAN's. The spectrum is of independent electrons on a finer mesh, with the empty bands raised by HSE06's shift. Tauc's line is fitted where α is 30,000 to 200,000 per cm, and no gap is given where it ends well below the cells' lowest transitions. The index is at 633 nm, from ε∞ in a finite field, with that spectrum's dispersion.", "check_against_measurements": {"summary": "Against measurements on dense films and bulk glasses of oxides and oxynitrides, this method's mean error, and its root-mean-square error in a change, were: density 1% low and 5% (45 cases); Young's modulus 18% low and 21% (29 cases); index 1% high and 3% (34 cases); dielectric constant κ 3% low and 37% (76 cases); Tauc gap 13% low and 23% (31 cases, and 1 with no value). Over amorphous materials of all sorts, they were 1% high and 2% for 50 bond lengths, and 1% high and 13% for 53 coordination numbers. No formation energy or thermal conductivity was compared.", "properties": {"density": {"bar": "met", "least_change_taken_as_resolved": "12%"}, "Young's modulus": {"bar": "missed, with an error in a change of 21% (23% among films), against a bar of 11% and 64% for predicting no change", "least_change_taken_as_resolved": "26%"}, "refractive index": {"bar": "missed, with an error in a change of 4.1% among films, against a bar of 3.5% and 19% for predicting no change", "least_change_taken_as_resolved": "7%"}, "dielectric constant κ": {"bar": "missed, with an error in a change of 37% (45% among films), against a bar of 15% and 90% for predicting no change", "least_change_taken_as_resolved": "57%"}, "Tauc gap": {"bar": "missed, with an error in a change of 23%, against a bar of 9% and 39% for predicting no change", "least_change_taken_as_resolved": "26%"}, "mean bond length": {"bar": "missed, with an error in a change of 2.7% among films, against a bar of 2% and 22% for predicting no change", "least_change_taken_as_resolved": "4%"}, "mean coordination number": {"bar": "missed, with an error in a change of 13% (15% among films), against a bar of 10% and 69% for predicting no change", "least_change_taken_as_resolved": "17%"}}}, "known_limit": "In the comparison with measurements, five of nine films with much La or Zr had a calculated κ of 1.6 to 1.8 times the measured one, though two of LaLuO₃ had a third too little. So a rise in κ that comes from adding either may not be real.", "atoms_in_the_cell": {"Hf": 11, "O": 66, "Si": 10, "Zr": 12}, "density_g_per_cm3": 5.676, "youngs_modulus_gpa": 125.898, "mean_coordination": 5.576, "mean_bond_length_angstrom": 2.002, "formation_energy_ev_per_atom": -3.434, "static_dielectric_constant": 13.253, "refractive_index": 1.932, "tauc_gap_ev": 5.68, "bulk_modulus_gpa": 112.778, "shear_modulus_gpa": 47.908, "electronic_dielectric_constant": 3.634, "hse06_gap_between_levels_at_gamma_ev": 5.505, "failures": [], "structure_from_the_learned_potential": {"cubic_cell_side_angstrom": 10.891, "positions_angstrom": {"Hf": [[7.939, 0.756, 10.751], [9.828, 2.119, 7.74], [7.823, 2.633, 2.477], [4.758, 2.992, 3.536], [3.428, 0.034, 7.629], [1.761, 0.915, 2.318], [8.719, 7.886, 10.125], [2.177, 6.105, 3.073], [2.933, 2.587, 9.755], [3.635, 7.637, 7.731], [5.23, 6.962, 0.228]], "O": [[0.346, 6.044, 9.107], [3.395, 2.481, 7.821], [8.703, 9.865, 0.14], [8.86, 1.092, 1.807], [8.626, 4.35, 1.629], [10.388, 3.531, 0.266], [4.566, 9.333, 8.755], [9.755, 10.215, 4.091], [3.068, 10.588, 1.239], [6.394, 4.729, 4.218], [9.742, 1.346, 9.906], [10.698, 8.081, 2.551], [10.162, 8.767, 8.986], [10.35, 3.856, 6.803], [6.851, 8.981, 7.479], [9.092, 5.847, 10.7], [0.461, 8.911, 6.465], [6.54, 1.982, 3.937], [2.338, 0.955, 6.163], [2.03, 6.787, 7.081], [3.443, 7.302, 9.776], [7.135, 9.643, 2.734], [1.414, 1.845, 0.465], [8.784, 7.761, 1.275], [0.449, 10.298, 1.683], [5.2, 0.496, 7.115], [0.85, 2.504, 8.982], [3.167, 0.487, 9.588], [6.672, 8.169, 9.913], [3.833, 6.273, 1.523], [3.765, 1.498, 2.734], [5.91, 5.161, 10.528], [7.086, 10.448, 5.24], [3.613, 4.613, 3.413], [10.415, 6.467, 6.241], [6.701, 10.827, 9.446], [1.993, 3.539, 5.655], [10.2, 1.716, 5.749], [9.055, 3.868, 9.053], [2.627, 4.461, 10.216], [10.751, 0.118, 7.54], [7.519, 3.044, 10.843], [7.976, 5.349, 6.174], [1.843, 10.44, 3.961], [0.935, 6.004, 1.378], [5.195, 6.582, 7.284], [3.92, 7.074, 4.196], [8.642, 6.13, 3.716], [4.915, 9.766, 3.812], [4.801, 2.714, 10.48], [4.481, 2.528, 5.491], [2.383, 8.249, 2.485], [1.375, 8.394, 0.174], [5.912, 3.622, 1.858], [8.292, 6.835, 8.311], [6.369, 0.993, 1.202], [8.784, 3.554, 4.179], [3.466, 9.169, 6.371], [1.883, 9.432, 8.53], [1.504, 7.424, 4.649], [4.836, 9.077, 0.574], [0.679, 1.903, 3.645], [6.558, 7.833, 4.778], [0.492, 5.06, 3.628], [6.325, 7.005, 1.832], [7.925, 1.837, 7.25]], "Si": [[1.033, 8.752, 1.741], [6.229, 9.414, 8.884], [0.299, 9.524, 8.035], [0.13, 2.259, 10.416], [7.997, 4.947, 4.604], [3.01, 2.476, 6.24], [8.918, 4.187, 10.738], [5.931, 3.656, 0.192], [0.837, 7.309, 6.106], [6.52, 9.362, 4.219]], "Zr": [[1.74, 6.16, 10.435], [0.219, 0.068, 5.232], [5.068, 10.619, 1.878], [9.728, 6.131, 2.047], [3.059, 9.496, 10.439], [9.758, 5.47, 7.907], [3.075, 8.916, 4.391], [0.127, 3.491, 4.851], [6.549, 1.291, 5.978], [6.986, 7.118, 6.741], [5.3, 6.129, 3.192], [9.188, 9.674, 2.215]]}}, "structure_relaxed_by_dft": {"cubic_cell_side_angstrom": 10.874, "positions_angstrom": {"Hf": [[7.929, 0.756, 10.719], [9.828, 2.112, 7.725], [7.799, 2.595, 2.462], [4.758, 2.999, 3.538], [3.414, 0.038, 7.605], [1.774, 0.913, 2.321], [8.71, 7.877, 10.115], [2.176, 6.091, 3.071], [2.932, 2.575, 9.741], [3.63, 7.622, 7.715], [5.23, 6.968, 0.224]], "O": [[0.316, 6.051, 9.107], [3.377, 2.471, 7.806], [8.677, 9.844, 0.12], [8.867, 1.07, 1.789], [8.623, 4.312, 1.641], [10.388, 3.522, 0.265], [4.552, 9.315, 8.732], [9.74, 10.19, 4.094], [3.058, 10.554, 1.25], [6.35, 4.686, 4.223], [9.739, 1.331, 9.891], [10.691, 8.067, 2.566], [10.149, 8.76, 8.966], [10.346, 3.849, 6.79], [6.854, 8.974, 7.465], [9.058, 5.831, 10.704], [0.466, 8.912, 6.448], [6.518, 1.957, 3.924], [2.325, 0.963, 6.133], [2.007, 6.779, 7.089], [3.451, 7.286, 9.76], [7.125, 9.648, 2.725], [1.43, 1.835, 0.462], [8.786, 7.756, 1.278], [0.45, 10.286, 1.676], [5.197, 0.483, 7.1], [0.855, 2.496, 8.959], [3.17, 0.487, 9.576], [6.661, 8.159, 9.895], [3.842, 6.278, 1.523], [3.767, 1.5, 2.721], [5.914, 5.166, 10.497], [7.075, 10.442, 5.24], [3.604, 4.609, 3.391], [10.363, 6.484, 6.233], [6.656, 10.819, 9.449], [1.987, 3.56, 5.632], [10.17, 1.715, 5.732], [9.053, 3.848, 9.043], [2.607, 4.447, 10.215], [10.756, 0.133, 7.534], [7.509, 3.035, 10.818], [7.945, 5.308, 6.177], [1.832, 10.418, 3.942], [0.941, 6.003, 1.375], [5.195, 6.579, 7.259], [3.917, 7.069, 4.185], [8.596, 6.094, 3.715], [4.908, 9.762, 3.806], [4.8, 2.711, 10.453], [4.471, 2.53, 5.483], [2.388, 8.228, 2.483], [1.377, 8.384, 0.175], [5.904, 3.629, 1.849], [8.273, 6.823, 8.313], [6.389, 1.028, 1.221], [8.746, 3.516, 4.189], [3.45, 9.157, 6.364], [1.892, 9.417, 8.519], [1.505, 7.396, 4.647], [4.84, 9.072, 0.575], [0.688, 1.907, 3.643], [6.547, 7.826, 4.757], [0.458, 5.071, 3.608], [6.337, 6.997, 1.82], [7.916, 1.816, 7.278]], "Si": [[1.035, 8.738, 1.744], [6.211, 9.405, 8.865], [0.309, 9.517, 8.026], [0.141, 2.248, 10.398], [7.956, 4.907, 4.603], [2.994, 2.488, 6.224], [8.91, 4.171, 10.731], [5.926, 3.662, 0.185], [0.824, 7.301, 6.098], [6.511, 9.36, 4.209]], "Zr": [[1.735, 6.157, 10.417], [0.226, 0.065, 5.231], [5.069, 10.625, 1.876], [9.715, 6.11, 2.06], [3.059, 9.484, 10.423], [9.732, 5.456, 7.894], [3.074, 8.9, 4.384], [0.11, 3.487, 4.833], [6.542, 1.308, 5.982], [6.991, 7.111, 6.724], [5.299, 6.125, 3.18], [9.184, 9.67, 2.208]]}}, "run_times": ["melt and quench on the learned potential PET-MAD-S 1.6 (with VASP's single points, to correct its pressure), 6 runs (99 to 102 atoms): 3,791 to 6,526 s each on 4 vCPUs (AMD EPYC, Intel Xeon).", "r²SCAN+rVV10 relaxation in VASP, 6 runs (99 to 102 atoms): 240 to 893 s each on 16 vCPUs (AMD EPYC, Intel Xeon).", "r²SCAN response to a field in VASP, 4 runs (99 to 102 atoms): 784 to 2,033 s each on 16 vCPUs (AMD EPYC, Intel Xeon).", "r²SCAN+rVV10 force constants in VASP, 4 runs (99 to 102 atoms): 575 to 862 s each on 16 vCPUs (AMD EPYC, Intel Xeon).", "r²SCAN+rVV10 elastic constants in VASP, 6 runs (99 to 102 atoms): 656 to 1,314 s each on 16 vCPUs (AMD EPYC, Intel Xeon).", "HSE06 levels in VASP, 4 runs (99 to 102 atoms): 119 to 257 s each on 16 vCPUs (AMD EPYC, Intel Xeon).", "r²SCAN optical spectrum in VASP, 4 runs (99 to 102 atoms): 564 to 1,007 s each on 16 vCPUs (AMD EPYC, Intel Xeon)."]}